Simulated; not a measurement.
{"formula": "RbKTeF6", "space_group": "P3", "property": "orbital make-up of the electronic states", "method": {"name": "r²SCAN, with Löwdin's projections of the states", "program": "our DFT code", "known_error": "In our tests on 61 crystals, our DFT code and VASP agreed within 0.05 eV on a centre and 1 point on a share nine times in ten, but another choice of orbitals often changes a share by 10 to 60% of itself, and typically moves a centre by 0.1 eV, or by 0.3 for an early metal's d and 0.7 for a metal's p."}, "notes": ["Our DFT code projects the states on free atoms' orbitals, made orthogonal by Löwdin's method, and our own script averages over energy, so counts and shares are approximate.", "A shell's centre is the mean energy of the middle 80% of its filled states, over all its element's atoms, and its marks are the means around their 10% and 90% points. Its count includes its share of the bonds, so a formally empty shell has one too.", "What a shell has below the lowest energy that is counted, as in the 2s bands of N, O and F, is left out, so its count can be short.", "Energies are from the valence-band top, and states are counted down to −12 eV, or −17 for Rb 4p, K 3p and Te 5s. A shell may have gaps between its marks, so its centre is a mean and needn't be a level. Weight in a distant band can pull a mark far out, and the centre too.", "The shares of the highest filled and the lowest empty state are means over any states that are degenerate with them. Those within 0.3 eV can differ, since a flatter band nearby can outweigh that state.", "The rest of the states lies in shells that aren't named, such as most elements' outer s, or in no orbital, as between the atoms. Most metals' empty p shells aren't projected on, so their neighbours' counts and shares take in part of that weight.", "These states are calculated without spin–orbit coupling, which would split Rb 4p and Te 5p.", "The remaining notes are on the crystal's structure and ground state.", "The gap of a halide in r²SCAN is typically 25 to 35% too narrow, by our tests.", "With spin–orbit coupling a gap in r²SCAN is usually too narrow, so it needn't be nearer the real one than the gap without."], "structure": {"cell": {"a": 6.452, "c": 4.193}, "sites": [["Rb", "1a", 0, 0, 0], ["K", "1b", "1/3", "2/3", 0.3751], ["Te", "1c", "2/3", "1/3", 0.7498], ["F", "3d", 0.0297, 0.4316, 0.8722], ["F", "3d", 0.4068, 0.2617, 0.4434]], "relaxed_in": "r²SCAN", "starting_structure": "a calculated one from the Alexandria database"}, "values": {"filled_shells": {"Rb 4p": {"electrons_per_atom": 6.0, "centre_eV": -8.71, "lower_mark_eV": -8.9, "upper_mark_eV": -8.5}, "K 3p": {"electrons_per_atom": 6.0, "centre_eV": -10.73, "lower_mark_eV": -10.8, "upper_mark_eV": -10.5}, "Te 5s": {"electrons_per_atom": 1.6, "centre_eV": -7.95, "lower_mark_eV": -10.8, "upper_mark_eV": -0.1}, "Te 5p": {"electrons_per_atom": 1.5, "centre_eV": -5.35, "lower_mark_eV": -5.8, "upper_mark_eV": -2.0}, "F 2p": {"electrons_per_atom": 5.7, "centre_eV": -3.13, "lower_mark_eV": -5.5, "upper_mark_eV": -1.8}}, "shares_within_0.3_eV_of_the_valence_band_top_percent": {"F 2p": 70, "Te 5s": 22, "Te 5p": 6, "the rest": 3}, "shares_within_0.3_eV_of_the_conduction_band_bottom_percent": {"Te 5p": 55, "F 2p": 22, "Te 5s": 3, "the rest": 20}, "shares_of_the_highest_filled_state_percent": {"F 2p": 70, "Te 5s": 23, "Te 5p": 5, "the rest": 1}, "shares_of_the_lowest_empty_state_percent": {"Te 5p": 50, "F 2p": 19, "the rest": 31}}, "ground_state": {"method": "r²SCAN", "program": "our DFT code", "energy_above_hull_meV_per_atom": 11, "magnetic_order": "none"}, "notes_on_the_results": {"notes": ["The highest energy at which Rb 4p holds most of the states is −8.61 eV, and the next band begins 2.70 eV above that. The highest energy at which K 3p holds most of the states is −10.56 eV, with no empty range between that and the next filled states."]}, "run_times": {"this_property": ["Our DFT code, r²SCAN single point with density of states (9 atoms, 150 k-points, 1,300-point k-mesh for the density of states): 22 s on 16 vCPUs (Intel Xeon)."]}}